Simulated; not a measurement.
{"property": "migration barrier of a dopant or an impurity", "host": "BN", "host_structure": "hexagonal", "guest": "La", "defect": "interstitial La", "charge": 3, "unpaired_electrons": 0, "choice_of_charge": "Only this charge was tried. It needn't be the stable one at a given Fermi level.", "definition": "The highest point of the lowest path that was found on which the guest can travel without end in at least one direction, counted from the defect's lowest form (a form is a relaxed local minimum), at a fixed charge and spin. As for diffusion in equilibrium, the path needn't pass through that form, though a guest that starts there has to get out of it first. The guest may take a host atom's site while that atom stays beside it (within 3.3 Å for the lowest form, unless the path has a lower one, and about 4.7 Å on the way, or 0.3 Å more in the larger cell). It leaves out the energy to form the defect, and any trapping at others.", "method": "Plane-wave PAW DFT in our DFT code, on the host's measured lattice (Wyckoff, Crystal Structures, volume 1, 1963), with the supercell fixed and all atoms free, but for one far atom in each layer, whose two coordinates along the layer were fixed to keep the layers in register. Forms were relaxed from many starts and joined by climbing-image elastic bands, in r²SCAN at 420 eV, in 128 sites with one mean-value k-point. The search then went on from its low forms and hops in 432 sites with the Γ point. In all it took 61 relaxations and 56 bands in r²SCAN. r²SCAN's barrier is from single points on the deciding structures, at 520 eV with one mean-value k-point. HSE06's adds to each of those the change from r²SCAN to HSE06 in the 128-site cell, where both relaxed the forms and the bands. HSE06 had no search of its own. The barrier has no spin polarisation. Single points at 420 eV, with the searches' k-points, then tested the lowest form and the highest saddle against r²SCAN's triplet and, if that lay under 2.5 eV above, against a start with opposite spins. Warnings about magnetism can come from those. A charged cell has a uniform background, and no correction, which would nearly cancel in a barrier. There is no zero-point, thermal, spin–orbit or added dispersion term.", "known_errors": "Against measured barriers of interstitials, r²SCAN missed 13 in covalent semiconductors, mostly silicon, by 0.11 eV on average (at worst 0.75 too low); 5 of H, Li and He in TiO₂, SnO₂ and In₂O₃ by 0.42 eV on average (at worst 1.15 too low); and 10 loosely measured ones, most in nitrides, by 0.43 eV on average (at worst 1.15 too low). HSE06 did about as well. None was of a halogen or in HfO₂, ZrO₂ or Al₂O₃, and a measured barrier can include trapping or be along a harder direction. The search can miss a lower form or path. A second one, with other random starts and twice the effort, moved 3 of 97 barriers by over 0.1 eV. VASP, on the same structures, came within 0.02 eV of 18 r²SCAN barriers of closed-shell defects in hosts with a gap, on average, and 0.11 at worst.", "migration_barrier_eV": {"r2SCAN": 0.13, "HSE06": 0.17}, "r2SCAN_barrier_is_for_travel": "within the (0 0 1) plane", "directions": {"about": "These are r²SCAN's as relaxed, and those by extent count from form A. Directions and planes are in the conventional cell, and stand for their equivalents, which together may span more dimensions than one path does. All but the lowest had a lighter search, and so are upper bounds.", "r2SCAN_barriers_by_extent_of_travel_eV": {"within the (0 0 1) plane": 0.13}}, "path": {"about": "Structures and energies here are r²SCAN's as relaxed, before the final single points, and energies count from form A. A letter stands for all of a form's copies by symmetry, and a hop may be taken either way. Up to five of the lowest forms are listed, with those on the path. Other atoms than those named may lie well off their sites.", "forms": {"A": {"r2SCAN_energy_eV": 0.0, "is": "La between the sites. Nearest to the guest are 4 N at 2.49 to 2.52 Å and 4 B at 2.63 to 2.81 Å."}, "B": {"r2SCAN_energy_eV": 0.11, "is": "La between the sites. Nearest to the guest are 6 N at 2.50 to 2.82 Å, 6 B at 2.62 to 2.95 Å and 1 N at 3.11 Å."}}, "hops": [{"hop": 1, "between": ["A", "A"], "largest_moves": "La by 1.5 Å", "r2SCAN_energies_along_it_eV": [0.0, 0.04, 0.13, 0.11, 0.11, 0.09, 0.0], "is_the_highest": true}], "a_sequence_of_hops_that_repeats": [1], "at_the_highest_saddle": "Nearest to the guest are 3 N at 2.48 to 2.53 Å, 3 B at 2.60 to 2.72 Å, 4 N at 2.83 to 3.00 Å and 3 B at 2.95 to 3.04 Å."}, "r2SCAN_as_relaxed_by_sites_in_the_supercell_eV": {"128": 0.15, "432": 0.13, "128, for the larger cell's form and saddle": 0.16}, "structures": {"about": "The cells are the host's measured ones. The atoms are those within 4.5 Å of the guest, in Å from it, as r²SCAN relaxed them. The saddle needn't lie beside the lowest form.", "space_group": "P6_3/mmc (194)", "conventional_cell_ang": [[2.504, 0.0, 0.0], [-1.252, 2.169, 0.0], [0.0, 0.0, 6.661]], "supercell_ang": [[15.024, 0.0, 0.0], [-7.512, 13.011, 0.0], [0.0, 0.0, 19.983]], "lowest_form": ["La 0.00 0.00 0.00", "N 0.00 0.00 -2.49", "N 0.00 1.45 2.06", "N -1.25 -0.73 2.06", "N 1.26 -0.73 2.06", "B 0.00 0.00 2.63", "B -1.28 -0.74 -2.39", "B 0.00 1.48 -2.39", "B 1.29 -0.74 -2.39", "B -1.26 2.19 1.89", "B -2.53 0.00 1.89", "B 1.27 2.19 1.89", "B -1.27 -2.19 1.89", "B 2.53 0.00 1.89", "B 1.27 -2.19 1.89", "N -2.49 0.00 -2.12", "N -1.24 2.16 -2.12", "N -1.25 -2.16 -2.12", "N 1.25 2.16 -2.12", "N 2.49 0.00 -2.12", "N 1.25 -2.16 -2.12", "N -2.49 1.44 1.77", "N 2.50 1.44 1.76", "N 0.00 -2.88 1.77", "B -2.52 1.45 -2.11", "B 0.00 -2.91 -2.10", "B 2.52 1.45 -2.10", "N -3.75 -0.72 1.69", "N -1.25 3.61 1.69", "N -2.50 -2.89 1.69", "N 1.25 3.61 1.69", "N 3.75 -0.72 1.69", "N 2.50 -2.89 1.69", "B -3.76 -0.73 -1.98", "B -1.25 3.63 -1.98", "B -2.51 -2.90 -1.98", "B 1.25 3.63 -1.98", "B 2.52 -2.90 -1.98", "B 3.77 -0.73 -1.98", "N 0.00 0.00 4.37"], "highest_saddle": ["La 0.00 0.00 0.00", "N 0.49 -0.29 -2.41", "N 0.48 1.18 2.19", "N -0.78 -1.00 2.19", "B 0.50 -0.29 2.53", "B 0.51 1.20 -2.38", "B -0.79 -1.04 -2.38", "N 1.70 -0.98 2.03", "N -0.75 1.87 -2.08", "N -2.00 -0.29 -2.08", "B -0.79 1.93 2.08", "B -2.07 -0.29 2.08", "N -2.01 1.16 1.90", "B 1.78 -1.03 -2.24", "B -2.04 1.17 -2.10", "B 1.75 1.92 2.00", "B -0.79 -2.48 2.00", "N 1.73 1.88 -2.08", "N -0.76 -2.45 -2.08", "B 2.99 -0.27 1.90", "B 1.73 -2.46 1.90", "N 2.99 -0.29 -2.03", "N 1.74 -2.45 -2.03", "N 2.97 1.17 1.85", "N 0.47 -3.16 1.85", "B 3.01 1.16 -2.02", "B 0.50 -3.19 -2.02", "N -0.78 3.34 1.85", "N -3.28 -1.00 1.85", "B -0.76 3.35 -1.93", "B -3.28 -1.02 -1.93", "N 1.73 3.34 1.82", "B -3.29 1.90 1.74", "N -2.03 -3.17 1.82", "N -3.26 1.88 -1.92", "B 1.74 3.34 -1.92", "B -2.03 -3.19 -1.92", "B 0.48 4.08 1.80", "N 0.49 4.05 -1.86", "B -3.29 -2.46 1.80", "N -3.26 -2.45 -1.86"]}, "warnings_in_any_run_including_those_set_aside": {"cutoff_below_recommended": "The cutoff of 420 eV is below the recommended 500 eV.", "barrier_in_doubt": "The path is highest at an end point, so it has no barrier, to the accuracy of force_tolerance.", "neb_end_point": "The first end point has a residual force of 0.0691 eV/Å, so the barrier from this end point is underestimated.", "lost_moment": "An atom or the cell lost its initial magnetic moment."}, "run_times": ["a first look at one charge, with several r²SCAN relaxations side by side, in our DFT code (129 atoms): 120 s on 16 vCPUs (AMD EPYC).", "a stretch of the search, which is many r²SCAN relaxations and elastic bands, in our DFT code, 3 runs (129 to 433 atoms): 876 to 7,028 s each on 16 vCPUs (AMD EPYC).", "r²SCAN single point, in our DFT code, 2 runs (129 atoms): 15 to 23 s each on 16 vCPUs (AMD EPYC).", "r²SCAN single point, at the higher cutoff and on the finer mesh, in our DFT code, 3 runs (433 atoms): 94 to 105 s each on 16 vCPUs (AMD EPYC).", "relaxations in r²SCAN and then in HSE06, in our DFT code, 2 runs (129 atoms): 76 to 77 s each on 16 vCPUs (AMD EPYC).", "elastic bands in r²SCAN and then in HSE06, with their ends' relaxations, in our DFT code (129 atoms): 392 s on 16 vCPUs (AMD EPYC).", "HSE06 single point, in our DFT code (129 atoms): 47 s on 16 vCPUs (AMD EPYC).", "r²SCAN single points that test a closed shell against spin-polarised states, in our DFT code, 3 runs (129 to 433 atoms): 47 to 572 s each on 16 vCPUs (AMD EPYC)."]}